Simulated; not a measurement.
{"formula": "CdSnP2", "space_group": "I-42d", "property": "relaxed structure and formation energy", "method": {"name": "r²SCAN+rVV10", "program": "dft", "known_error": "On compounds with a large volume per atom in our tests, it missed measured formation enthalpies by 0.06 eV per atom and volumes by 1.7% on average. Its competing phases and elements may have used one too. Put on one zero, their energies agreed within 0.13 meV per atom in nine of ten, but about one magnetic run in fifty ended in another state."}, "notes": ["A learned potential took the relaxation's first steps, and DFT finished it. No distortion of lower symmetry was looked for, except any that an order of spins or orbitals brings, so the crystal may be unstable against one.", "The values with spin–orbit coupling rest on a further run, with no atom moved. All the others leave it out.", "The hull is built from a list of measured and predicted phases of these elements, in the same method. Most of those were relaxed by a learned potential and then loosely by DFT, which in a few left the potential's cell as it was.", "Our list of phases has no other structure of this formula, so none was compared."], "caution": "Some of these results are doubtful; see the notes after them.", "structure": {"cell": {"a": 5.91, "c": 11.553}, "sites": [["Cd", "4a", 0, 0, 0], ["Sn", "4b", 0, 0, 0.5], ["P", "8d", 0.2571, 0.25, 0.125]], "relaxed_in": "r²SCAN+rVV10", "before_relaxation": {"source": "a calculated one from the Materials Project", "space_group": "I-42d", "cell": {"a": 5.931, "c": 11.618}, "sites": [["Cd", "4a", 0, 0, 0], ["Sn", "4b", 0, 0, 0.5], ["P", "8d", 0.2582, 0.25, 0.125]]}}, "values": {"formation_energy_eV_per_atom": -0.164, "energy_above_hull_meV_per_atom": 0, "cohesive_energy_eV_per_atom": 3.14, "band_gap_eV": 0.81, "gap_is_direct": true, "least_direct_gap_eV": 0.81, "density_g_per_cm3": 4.82, "volume_Å3_per_atom": 25.22, "magnetic_order": "none", "formation_energy_with_spin_orbit_eV_per_atom": -0.162, "band_gap_with_spin_orbit_eV": 0.81, "least_direct_gap_with_spin_orbit_eV": 0.81, "dimensions_of_bonding": 3, "is_polar": false, "nearest_neighbours_Å": {"Sn–P": 2.52, "Cd–P": 2.56}, "neighbours": {"Cd": "4 P at 2.56 Å [CdP₄ tetrahedron]", "Sn": "4 P at 2.52 Å [SnP₄ tetrahedron]", "P": "2 Sn at 2.52 Å and 2 Cd at 2.56 Å"}, "lowest_mixture_of_other_formulas": [{"formula": "CdP2", "space_group": "P4_12_12", "share_of_atoms": 0.75, "formation_energy_eV_per_atom": -0.177, "structure_is_from": "the Materials Project"}, {"formula": "Sn", "share_of_atoms": 0.25}], "energy_above_that_mixture_meV_per_atom": -31}, "measured": ["The measured band gap is 1.17 eV, at an unstated temperature, taken here to be of the form with space group I-42d (quoted by Nakatsuka et al., ACS Applied Energy Materials, 2018).", "The measured electron mobility is 2000 cm²/(V s) (quoted by Martinez et al., arXiv:1506.05371, 2015).", "A measured gap includes the effects of vibrations and of spin–orbit coupling, which usually narrow it, and an optical one is lower again by the exciton's binding. Where the gap is indirect, a value that isn't said to be direct or indirect may be the lowest direct gap.", "Measured: band gap 1.16 eV (chalcopyrite, 300 K, direct, undoped).", "Measured: band gap 1.17 eV (chalcopyrite, 298 K, direct).", "Measured: band gap 1.17 eV.", "Measured: band gap 1.17 eV (chalcopyrite).", "Measured: density 4.86 g/cm³ (chalcopyrite, from lattice constants).", "Measured: density 4.85 g/cm³ (chalcopyrite, 298 K, X-ray).", "Measured: formation enthalpy -89.8 kJ/mol.", "Measured: formation enthalpy -0.233 eV/atom.", "Measured: formation enthalpy -89.8 kJ/mol, or -0.233 eV/atom."], "notes_on_the_results": {"notes": ["Through its 4 P, Cd shares corners with 4 Cd (Cd–P–Cd 107°) and 8 Sn. Through its 4 P, Sn shares corners with 8 Cd and 4 Sn (Sn–P–Sn 110°).", "The formation energy is relative to hcp Cd, grey Sn and black P (measured enthalpies usually start from red P or else from white P, which lies higher).", "The relaxed crystal is itself among the listed phases, one from the Materials Project, and the Materials Project or the COD lists a sample in its space group.", "No moments survive from a start with parallel spins.", "The band gap is direct, at Γ.", "At its size, the gap in r²SCAN+rVV10 is typically 20 to 40% too narrow, by our tests, and can be under half the real one."]}, "run_times": {"relaxation_and_ground_state": ["r²SCAN+rVV10 single point, 4 runs (8 atoms): from 5 s (75 k-points) to 16 s (200 k-points) on 4 vCPUs, summing to 44 s.", "r²SCAN+rVV10 relaxation (8 atoms, 5×5×5 k-mesh, 5 steps): 8 s on 4 vCPUs (AMD EPYC 9R45).", "r²SCAN+rVV10 single point with band energies, 2 runs (8 atoms, 147 k-points): 9 s (bands at 3 k-points) and 19 s (bands at 70 k-points) on 4 vCPUs (Intel Xeon).", "r²SCAN+rVV10+SOC single point with band energies (8 atoms, 75 k-points, bands at 9 k-points): 15 s on 4 vCPUs (AMD EPYC).", "Together these used 6.3 vCPU-minutes."]}}